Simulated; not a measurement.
{"formula": "NaBa4Re3O12", "space_group": "Im-3m", "property": "band gap", "method": {"name": "HSE06, without phonons or spin–orbit coupling, but for the values that name the coupling", "program": "dft", "known_error": "In our tests on 150 semiconductors to which it gave 1 to 4 eV, HSE06 missed the measured gap by 0.3 eV on average, and was up to about 1 eV too narrow in ionic ones."}, "notes": ["Whether the gap is direct is left open, since the calculated cell is nearly 4 copies of a smaller one, whose bands it folds together.", "The change that spin–orbit coupling makes to the gap is from HSE06 made self-consistent with it.", "In our tests on 16 gaps under 4 eV, HSE06 with the coupling was 0.2 eV narrower than measured on average, and it can be 1 eV narrower in an ionic crystal."], "structure": {"cell": {"a": 8.143}, "sites": [["Na", "2a", 0, 0, 0], ["Ba", "8c", 0.25, 0.25, 0.25], ["Re", "6b", 0, 0.5, 0.5], ["O", "12d", 0.25, 0, 0.5], ["O", "12e", 0.272, 0, 0]], "relaxed_in": "r²SCAN", "starting_structure": "a calculated one from the Alexandria database"}, "values": {"band_gap_eV": 1.57, "gap_type": null, "least_direct_gap_eV": null, "band_gap_with_spin_orbit_eV": 1.5}, "ground_state": {"method": "r²SCAN", "program": "dft", "energy_above_hull_meV_per_atom": 54, "band_gap_eV": 0.63, "band_gap_with_spin_orbit_eV": 0.64, "magnetic_order": "none"}, "run_times": {"this_property": ["HSE06 single point (20 atoms, 4×4×4 k-mesh): 37 s on 16 vCPUs (Intel Xeon).", "HSE06 single point with band energies (20 atoms, 3×3×3 k-mesh, bands at 3 k-points): 46 s on 16 vCPUs (Intel Xeon).", "HSE06+SOC single point with band energies (20 atoms, 3×3×3 k-mesh, bands at 3 k-points): 99 s on 32 vCPUs (Intel Xeon).", "Together these used 75 vCPU-minutes."]}}